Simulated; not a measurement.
{"material": "amorphous Ga₀.₆Ti₀.₄O₁.₇ on monolayer WSe₂", "family": "amorphous insulators on monolayer channels", "design": {"channel": "WSe2", "host": "Ga", "guest": "Ti", "share": 0.4, "nitrogen": 0}, "what": "one periodic stack of amorphous Ga₀.₆Ti₀.₄O₁.₇ and monolayer WSe₂, with two interfaces", "formula": "Ga30Ti20W12H8O89Se24", "method": "A stack is periodic, with one perfect trigonal prismatic sheet of 12 formula units between the two faces of a film of the insulator. The film was melted and quenched alone by the learned potential PET-MAD, with every mass set to 25 u, and four hydrogens on each face, which extra anions balance (two H₂O in an oxide). Restraints kept it within 21 Å, the anions apart, and each hydrogen on an anion near its face. That potential, with D3's dispersion, laid the sheet on the film and set the stack's height. Then r²SCAN+rVV10 relaxed its atoms for up to about eight steps at Γ, and r²SCAN at one other k-point lined up the sheet and the film's middle by the potentials at their atoms. The insulator's edges are medians over 6 cells of the glass alone, which PET-MAD quenched and r²SCAN relaxed. They are from PBE0 with 1/ε∞ of exact exchange, in one snapshot of PET-MAD's zero-point and 300 K vibrations. The sheet is cut from the 2H crystal, as r²SCAN+rVV10 relaxes that. Its edges are the free sheet's in HSE06, each moved as spin–orbit coupling moves r²SCAN's. The code is our DFT code, but for the crystal, the spin–orbit shifts and the glass's ε∞, which are VASP's.", "check_against_measurements": {"summary": "This method failed its check, against 20 barriers for holes by photoemission on MoS₂ and WS₂ of one or more layers. A change of insulator was 1.31 eV off (root mean square), where 0.5 was allowed and predicting no change gives 1.28. The values were 1.0 eV off, and the worst, one each of TiO₂ and ZnO, 2.5 eV. Three changes of channel on silica were 0.95 eV off, against 0.57. Six conduction edges by internal photoemission were from 0.4 eV too low to 1.4 eV too high. These figures are from before hydrogen was tethered to the anions in the melt. The channel's gap, which the barrier for electrons subtracts, is unchecked, as are the density, the permittivity and the bonds.", "properties": {}}, "caveats": ["The barriers rest on the dipoles of the film's faces, which the potential and the assumed amount of hydrogen set, and the standard errors leave that out. The potential feels no long-range field, and nothing keeps a film unpolarised. So a stack's barriers are for the film's middle, between faces whose own can differ by 2 eV. An insulator that is grown on a sheet may meet it quite differently, and its screening of the sheet's gap isn't included.", "A stack has a gap if r²SCAN gives it over 0.3 eV at its one k-point. The others are averaged in, and the mean is unsound if they are the majority.", "By our own rule, a cell is partly crystallised if its cations' strongest Bragg peak is over half a perfect crystal's. Glassy ones have 0.15 to 0.4 of it, and some lie between.", "The hybrid's gaps of these glasses can miss those of real films by about 2 eV either way. Silica's is 9.9 eV against a measured 8.9 (Afanas'ev and Stesmans, 2000).", "The quick quench leaves defects in some films, such as molecules of water, or silicon with under four anions."], "this_stack": {"electron_barrier_ev": 0.177, "hole_barrier_ev": 3.627, "r2scan_gap_at_one_k_point_ev": 1.178}, "mean_of_all_stacks": {"electron_barrier_ev": 0.249, "hole_barrier_ev": 3.554, "percent_with_a_gap": 100.0}, "partly_crystallised": false, "strongest_bragg_peak_of_the_cations": 0.199, "closest_pair_across_without_hydrogen": {"atoms": "Se–O", "angstrom": 2.9}, "hydrogens_on_no_anion": 0, "oxygens_with_two_or_more_hydrogens": 0, "quench_ps": 15.3, "structure_from_learned_potential": {"lattice_angstrom": [[11.424, 0.0, 0.0], [-5.712, 9.894, 0.0], [0.0, 0.0, 25.321]], "sites_fractional": [["W", 0.1864, 0.6716, 0.0705], ["Se", 0.8547, 0.3394, 0.005], ["Se", 0.8533, 0.3388, 0.1365], ["W", 0.3536, 0.0067, 0.0702], ["Se", 0.02, 0.6734, 0.0056], ["Se", 0.0204, 0.6714, 0.1368], ["W", 0.187, 0.1722, 0.0713], ["Se", 0.8565, 0.84, 0.0067], ["Se", 0.8535, 0.839, 0.1378], ["W", 0.3531, 0.505, 0.071], ["Se", 0.0205, 0.1722, 0.0057], ["Se", 0.0206, 0.1728, 0.137], ["W", 0.5199, 0.8388, 0.0702], ["Se", 0.1875, 0.5055, 0.0054], ["Se", 0.1875, 0.5067, 0.1368], ["W", 0.5211, 0.3395, 0.0706], ["Se", 0.1858, 0.0055, 0.0053], ["Se", 0.189, 0.0065, 0.1372], ["W", 0.6893, 0.6728, 0.0712], ["Se", 0.3533, 0.3387, 0.0053], ["Se", 0.3544, 0.3393, 0.1366], ["W", 0.8544, 0.0055, 0.0715], ["Se", 0.5212, 0.6714, 0.0055], ["Se", 0.5215, 0.6722, 0.1355], ["W", 0.687, 0.1728, 0.0705], ["Se", 0.3532, 0.8387, 0.0046], ["Se", 0.3523, 0.8392, 0.1345], ["W", 0.8532, 0.5054, 0.0709], ["Se", 0.5209, 0.173, 0.0046], ["Se", 0.5201, 0.1724, 0.1359], ["W", 0.0211, 0.8398, 0.0721], ["Se", 0.6878, 0.5067, 0.0049], ["Se", 0.6872, 0.5057, 0.1367], ["W", 0.0209, 0.3394, 0.0711], ["Se", 0.6882, 0.0054, 0.0054], ["Se", 0.6853, 0.0051, 0.1362], ["Ti", 0.8847, 0.5598, 0.8125], ["O", 0.8357, 0.0352, 0.7323], ["O", 0.5105, 0.1092, 0.4386], ["O", 0.0606, 0.7708, 0.8034], ["O", 0.9521, 0.9505, 0.8174], ["O", 0.602, 0.5983, 0.4467], ["O", 0.9722, 0.4108, 0.3991], ["Ga", 0.3372, 0.1395, 0.4324], ["O", 0.4756, 0.039, 0.6327], ["O", 0.8027, 0.7682, 0.7404], ["Ga", 0.642, 0.8536, 0.5008], ["O", 0.635, 0.5507, 0.6658], ["Ga", 0.1146, 0.8455, 0.4204], ["O", 0.1478, 0.5367, 0.3124], ["O", 0.8221, 0.1885, 0.3293], ["Ti", 0.3514, 0.6126, 0.6357], ["O", 0.7157, 0.793, 0.909], ["O", 0.7503, 0.8247, 0.3556], ["O", 0.6286, 0.8836, 0.2903], ["O", 0.1082, 0.698, 0.3938], ["O", 0.9895, 0.0879, 0.6309], ["O", 0.6754, 0.5951, 0.5493], ["Ga", 0.1625, 0.1095, 0.6535], ["O", 0.9053, 0.0876, 0.3974], ["Ti", 0.9324, 0.3077, 0.8554], ["O", 0.3498, 0.4071, 0.498], ["O", 0.4307, 0.1006, 0.7723], ["Ti", 0.2483, 0.3432, 0.4407], ["O", 0.435, 0.5899, 0.3058], ["O", 0.0812, 0.3018, 0.4657], ["O", 0.8551, 0.421, 0.8545], ["Ga", 0.6731, 0.2657, 0.452], ["O", 0.4953, 0.4039, 0.7625], ["O", 0.0864, 0.006, 0.7149], ["Ga", 0.1194, 0.7, 0.5323], ["Ga", 0.4244, 0.9542, 0.7459], ["O", 0.6682, 0.3484, 0.276], ["O", 0.3614, 0.4884, 0.6822], ["O", 0.3909, 0.7277, 0.2383], ["O", 0.8628, 0.0854, 0.5284], ["Ti", 0.9861, 0.8665, 0.7538], ["O", 0.601, 0.2799, 0.6845], ["O", 0.9267, 0.5518, 0.5358], ["O", 0.2357, 0.2772, 0.6012], ["O", 0.4746, 0.6996, 0.5031], ["O", 0.1062, 0.8291, 0.4948], ["Ga", 0.7451, 0.5426, 0.2955], ["O", 0.3099, 0.5382, 0.4153], ["Ti", 0.9796, 0.0275, 0.4493], ["O", 0.6712, 0.5674, 0.3572], ["Ga", 0.887, 0.1583, 0.6776], ["Ga", 0.4592, 0.2412, 0.7322], ["Ga", 0.9672, 0.709, 0.6422], ["O", 0.1164, 0.7315, 0.6055], ["O", 0.9126, 0.5704, 0.3057], ["O", 0.417, 0.9855, 0.2344], ["Ga", 0.5819, 0.9275, 0.6483], ["O", 0.314, 0.7939, 0.7889], ["Ti", 0.8857, 0.9778, 0.5748], ["O", 0.277, 0.9845, 0.3931], ["Ga", 0.51, 0.5559, 0.5146], ["Ti", 0.7665, 0.7276, 0.416], ["Ga", 0.3287, 0.6702, 0.4611], ["Ti", 0.1535, 0.7017, 0.7396], ["O", 0.4652, 0.5638, 0.5944], ["O", 0.1668, 0.3224, 0.3598], ["O", 0.8717, 0.7854, 0.6176], ["Ti", 0.8707, 0.0576, 0.8047], ["O", 0.886, 0.5233, 0.6489], ["Ti", 0.4453, 0.9942, 0.5046], ["Ga", 0.1147, 0.3362, 0.6083], ["O", 0.8212, 0.2855, 0.4895], ["O", 0.0161, 0.9912, 0.5277], ["O", 0.9765, 0.2624, 0.7922], ["Ga", 0.7754, 0.7915, 0.8436], ["Ti", 0.4062, 0.3845, 0.6304], ["O", 0.1546, 0.5833, 0.4935], ["O", 0.697, 0.643, 0.255], ["Ti", 0.298, 0.8937, 0.6247], ["Ga", 0.9132, 0.4432, 0.5918], ["O", 0.3643, 0.8142, 0.3379], ["Ga", 0.4377, 0.9558, 0.3877], ["O", 0.5792, 0.1627, 0.54], ["O", 0.8352, 0.1281, 0.8673], ["O", 0.4051, 0.3122, 0.4066], ["O", 0.6318, 0.7914, 0.6644], ["O", 0.5516, 0.6498, 0.7646], ["Ga", 0.6864, 0.236, 0.3282], ["O", 0.3762, 0.8493, 0.4526], ["Ga", 0.78, 0.5572, 0.5046], ["O", 0.7065, 0.8379, 0.5681], ["Ga", 0.0079, 0.4102, 0.4723], ["Ti", 0.7294, 0.9856, 0.3544], ["O", 0.2297, 0.446, 0.7808], ["Ti", 0.0293, 0.5609, 0.3499], ["O", 0.6138, 0.9466, 0.4034], ["Ga", 0.587, 0.4368, 0.4095], ["O", 0.8023, 0.6471, 0.8389], ["O", 0.3356, 0.088, 0.5037], ["Ti", 0.4611, 0.886, 0.2812], ["O", 0.6409, 0.3978, 0.477], ["O", 0.7032, 0.8913, 0.81], ["Ti", 0.084, 0.4135, 0.7393], ["Ga", 0.6303, 0.7131, 0.3028], ["O", 0.029, 0.5363, 0.7747], ["O", 0.3365, 0.233, 0.6816], ["Ga", 0.3919, 0.4877, 0.7542], ["O", 0.965, 0.3193, 0.5751], ["Ti", 0.7563, 0.1597, 0.5502], ["O", 0.4991, 0.3286, 0.5908], ["O", 0.5624, 0.9318, 0.7225], ["O", 0.0941, 0.3888, 0.8886], ["O", 0.5473, 0.0622, 0.3268], ["O", 0.7481, 0.0682, 0.6237], ["O", 0.6845, 0.3355, 0.3841], ["Ga", 0.9858, 0.2644, 0.37], ["Ga", 0.78, 0.3904, 0.6985], ["Ga", 0.2726, 0.5068, 0.3437], ["O", 0.205, 0.5225, 0.5989], ["O", 0.1675, 0.141, 0.4438], ["O", 0.7819, 0.8653, 0.4624], ["Ga", 0.6624, 0.8342, 0.7378], ["O", 0.7705, 0.4944, 0.7541], ["O", 0.017, 0.738, 0.7122], ["O", 0.7462, 0.2922, 0.6021], ["O", 0.3172, 0.8693, 0.5502], ["O", 0.9844, 0.8966, 0.4114], ["Ti", 0.6806, 0.6858, 0.6168], ["Ga", 0.1734, 0.987, 0.5361], ["O", 0.2067, 0.0001, 0.6095], ["O", 0.1951, 0.5931, 0.7017], ["Ga", 0.6592, 0.5731, 0.7391], ["O", 0.4066, 0.7928, 0.629], ["O", 0.0804, 0.3043, 0.6825], ["O", 0.8588, 0.6513, 0.4443], ["O", 0.8785, 0.3089, 0.7072], ["O", 0.6103, 0.9886, 0.5188], ["Ti", 0.5639, 0.2199, 0.609], ["O", 0.2746, 0.8681, 0.6983], ["H", 0.422, 0.0646, 0.25], ["H", 0.4433, 0.7297, 0.2081], ["H", 0.6963, 0.3416, 0.2407], ["H", 0.4076, 0.6322, 0.2763], ["H", 0.1067, 0.8158, 0.8355], ["H", 0.6902, 0.8617, 0.9088], ["H", 0.1712, 0.4164, 0.8654], ["H", 0.3592, 0.7435, 0.7966]]}, "structure_after_r2scan": {"lattice_angstrom": [[11.424, 0.0, 0.0], [-5.712, 9.894, 0.0], [0.0, 0.0, 25.321]], "sites_fractional": [["W", 0.2247, 0.6858, 0.0687], ["Se", 0.8914, 0.3527, 0.003], ["Se", 0.8918, 0.3532, 0.135], ["W", 0.3924, 0.0214, 0.0687], ["Se", 0.0581, 0.6871, 0.0032], ["Se", 0.0587, 0.6853, 0.1354], ["W", 0.225, 0.1866, 0.0695], ["Se", 0.894, 0.853, 0.0044], ["Se", 0.8924, 0.8532, 0.1362], ["W", 0.391, 0.5195, 0.0699], ["Se", 0.058, 0.1855, 0.0033], ["Se", 0.0585, 0.1869, 0.1354], ["W", 0.5579, 0.8527, 0.0691], ["Se", 0.226, 0.5197, 0.0032], ["Se", 0.2236, 0.5194, 0.1353], ["W", 0.5594, 0.3544, 0.069], ["Se", 0.2244, 0.0199, 0.0034], ["Se", 0.2267, 0.0209, 0.1355], ["W", 0.7262, 0.6869, 0.0698], ["Se", 0.3915, 0.3537, 0.0035], ["Se", 0.3923, 0.3532, 0.1354], ["W", 0.8921, 0.0192, 0.0697], ["Se", 0.5577, 0.6848, 0.0041], ["Se", 0.5589, 0.6867, 0.1354], ["W", 0.725, 0.1867, 0.0692], ["Se", 0.3919, 0.8535, 0.0028], ["Se", 0.3903, 0.8541, 0.1335], ["W", 0.8915, 0.5198, 0.069], ["Se", 0.5593, 0.1879, 0.0028], ["Se", 0.5592, 0.1882, 0.1349], ["W", 0.0594, 0.8534, 0.0701], ["Se", 0.7256, 0.5214, 0.003], ["Se", 0.7259, 0.5197, 0.1355], ["W", 0.0585, 0.353, 0.0689], ["Se", 0.7253, 0.0197, 0.0039], ["Se", 0.7244, 0.0195, 0.1354], ["Ti", 0.8656, 0.5509, 0.8162], ["O", 0.8267, 0.033, 0.732], ["O", 0.4975, 0.1017, 0.4395], ["O", 0.0444, 0.7664, 0.8066], ["O", 0.9409, 0.9483, 0.8184], ["O", 0.6034, 0.601, 0.4449], ["O", 0.9664, 0.407, 0.4059], ["Ga", 0.3295, 0.1356, 0.4336], ["O", 0.4476, 0.047, 0.6304], ["O", 0.7904, 0.7644, 0.7405], ["Ga", 0.6301, 0.8632, 0.4855], ["O", 0.6426, 0.5566, 0.6644], ["Ga", 0.0983, 0.8354, 0.4219], ["O", 0.1316, 0.5252, 0.3157], ["O", 0.8192, 0.186, 0.3325], ["Ti", 0.3774, 0.6275, 0.6307], ["O", 0.7314, 0.8283, 0.9129], ["O", 0.7472, 0.8255, 0.3574], ["O", 0.6201, 0.8724, 0.2955], ["O", 0.1103, 0.6969, 0.3958], ["O", 0.9788, 0.0782, 0.6336], ["O", 0.6779, 0.5969, 0.5463], ["Ga", 0.1416, 0.0894, 0.6555], ["O", 0.892, 0.0827, 0.4011], ["Ti", 0.911, 0.2982, 0.8567], ["O", 0.3487, 0.4121, 0.4964], ["O", 0.4223, 0.0978, 0.7667], ["Ti", 0.2437, 0.3405, 0.4403], ["O", 0.4267, 0.5827, 0.3074], ["O", 0.0719, 0.2895, 0.4658], ["O", 0.8277, 0.406, 0.855], ["Ga", 0.6606, 0.2615, 0.451], ["O", 0.4799, 0.397, 0.7569], ["O", 0.0788, 0.0003, 0.7194], ["Ga", 0.1142, 0.696, 0.533], ["Ga", 0.4154, 0.9479, 0.7441], ["O", 0.6568, 0.3361, 0.2776], ["O", 0.3565, 0.4909, 0.6776], ["O", 0.3921, 0.7224, 0.2388], ["O", 0.8522, 0.0861, 0.5283], ["Ti", 0.9713, 0.8604, 0.757], ["O", 0.5902, 0.283, 0.6808], ["O", 0.9183, 0.5508, 0.5333], ["O", 0.221, 0.2868, 0.5942], ["O", 0.473, 0.7029, 0.501], ["O", 0.0915, 0.8221, 0.4965], ["Ga", 0.7358, 0.5328, 0.2934], ["O", 0.3033, 0.535, 0.4154], ["Ti", 0.9762, 0.0317, 0.4514], ["O", 0.6592, 0.5636, 0.354], ["Ga", 0.8797, 0.158, 0.6782], ["Ga", 0.4431, 0.235, 0.7268], ["Ga", 0.96, 0.7046, 0.6437], ["O", 0.1068, 0.7234, 0.6066], ["O", 0.898, 0.5575, 0.3119], ["O", 0.4507, 0.0074, 0.2403], ["Ga", 0.5876, 0.9208, 0.6481], ["O", 0.3048, 0.7944, 0.7889], ["Ti", 0.8735, 0.9766, 0.575], ["O", 0.2629, 0.9786, 0.3941], ["Ga", 0.5114, 0.5614, 0.5111], ["Ti", 0.7709, 0.7365, 0.4158], ["Ga", 0.3194, 0.6647, 0.4616], ["Ti", 0.1365, 0.6974, 0.7439], ["O", 0.4689, 0.5623, 0.5899], ["O", 0.1593, 0.3178, 0.3627], ["O", 0.8712, 0.7854, 0.6169], ["Ti", 0.8572, 0.0533, 0.8047], ["O", 0.874, 0.5177, 0.6488], ["Ti", 0.433, 0.9898, 0.5063], ["Ga", 0.1138, 0.3604, 0.6063], ["O", 0.8048, 0.273, 0.4887], ["O", 0.0097, 0.997, 0.5278], ["O", 0.9616, 0.2573, 0.7943], ["Ga", 0.7684, 0.7931, 0.8486], ["Ti", 0.3822, 0.3744, 0.6247], ["O", 0.1499, 0.5785, 0.4955], ["O", 0.6919, 0.6389, 0.2551], ["Ti", 0.2872, 0.885, 0.6256], ["Ga", 0.8942, 0.4413, 0.5894], ["O", 0.3539, 0.8099, 0.3372], ["Ga", 0.4122, 0.9449, 0.3884], ["O", 0.568, 0.1629, 0.5379], ["O", 0.818, 0.117, 0.8673], ["O", 0.3985, 0.3085, 0.4072], ["O", 0.6117, 0.7736, 0.6648], ["O", 0.5365, 0.6408, 0.7635], ["Ga", 0.6811, 0.2286, 0.3286], ["O", 0.3685, 0.8456, 0.4532], ["Ga", 0.7788, 0.5599, 0.4992], ["O", 0.7, 0.8377, 0.5705], ["Ga", 0.0009, 0.3981, 0.4807], ["Ti", 0.7136, 0.9832, 0.3581], ["O", 0.2122, 0.4326, 0.7748], ["Ti", 0.0183, 0.5528, 0.3553], ["O", 0.6162, 0.9258, 0.416], ["Ga", 0.5803, 0.437, 0.4075], ["O", 0.7873, 0.6446, 0.8415], ["O", 0.3221, 0.0797, 0.5052], ["Ti", 0.459, 0.8785, 0.282], ["O", 0.6358, 0.3987, 0.475], ["O", 0.6916, 0.8841, 0.8096], ["Ti", 0.0637, 0.4119, 0.7398], ["Ga", 0.6243, 0.7001, 0.3067], ["O", 0.0141, 0.5329, 0.7809], ["O", 0.3152, 0.2258, 0.677], ["Ga", 0.3773, 0.4813, 0.7503], ["O", 0.9756, 0.3469, 0.5649], ["Ti", 0.7396, 0.1524, 0.548], ["O", 0.4845, 0.3259, 0.5869], ["O", 0.5565, 0.929, 0.7212], ["O", 0.0675, 0.3844, 0.8929], ["O", 0.5635, 0.0443, 0.3389], ["O", 0.745, 0.067, 0.6238], ["O", 0.6711, 0.3276, 0.3832], ["Ga", 0.9791, 0.2622, 0.375], ["Ga", 0.7673, 0.3886, 0.6993], ["Ga", 0.2631, 0.5016, 0.3439], ["O", 0.2213, 0.5448, 0.5999], ["O", 0.1635, 0.1383, 0.4439], ["O", 0.7842, 0.8603, 0.468], ["Ga", 0.6489, 0.8239, 0.7389], ["O", 0.7583, 0.4915, 0.7553], ["O", 0.0033, 0.7318, 0.7142], ["O", 0.7381, 0.2824, 0.6011], ["O", 0.3039, 0.8594, 0.5499], ["O", 0.9779, 0.8977, 0.4122], ["Ti", 0.6824, 0.6833, 0.6128], ["Ga", 0.1586, 0.9805, 0.5371], ["O", 0.1847, 0.9855, 0.6103], ["O", 0.1619, 0.5836, 0.7042], ["Ga", 0.6476, 0.5686, 0.7375], ["O", 0.4105, 0.8051, 0.6283], ["O", 0.0623, 0.312, 0.677], ["O", 0.8592, 0.6475, 0.4379], ["O", 0.8595, 0.3016, 0.7113], ["O", 0.5958, 0.9802, 0.5234], ["Ti", 0.5516, 0.2211, 0.6065], ["O", 0.2627, 0.8592, 0.6987], ["H", 0.3808, 0.031, 0.2412], ["H", 0.4412, 0.7223, 0.2078], ["H", 0.6344, 0.3045, 0.2416], ["H", 0.4044, 0.6255, 0.2764], ["H", 0.0898, 0.8124, 0.8387], ["H", 0.7229, 0.9085, 0.91], ["H", 0.1519, 0.3947, 0.8802], ["H", 0.342, 0.7491, 0.809]]}, "definitions": "The barrier for holes is the channel's valence edge less the insulator's, and that for electrons is the insulator's conduction edge less the channel's. By our own rule, the glass's valence edge passes over one filled level for every 20 anions, which in oxides usually puts it 0.2 to 0.7 eV under the highest, and with nitrogen can put it further. Its conduction edge passes over up to as many empty levels that are spread over fewer than ten atoms.", "run_times": ["r²SCAN and HSE06 on the channel in our DFT code, 2 runs (3 to 12 atoms): 24 to 45 s each on 16 vCPUs (AMD EPYC, Intel Xeon).", "melt, quench and vibrations of the glass with PET-MAD, 6 runs (116 atoms): 2,229 to 3,043 s each on 4 vCPUs (AMD EPYC).", "r²SCAN relaxation of the glass in our DFT code, 6 runs (116 atoms): 221 to 448 s each on 16 vCPUs (AMD EPYC).", "levels of the glass in our DFT code, once with HSE06 and twice with dielectric-dependent PBE0, 6 runs (116 atoms): 527 to 951 s each on 16 vCPUs (AMD EPYC, Intel Xeon).", "melt and quench of the film with PET-MAD, 16 runs (147 atoms): 1,095 to 5,265 s each on 4 vCPUs (AMD EPYC, Intel Xeon).", "relaxation of the sheet on the film with PET-MAD and D3, 16 runs (183 atoms): 230 to 842 s each on 4 vCPUs (AMD EPYC, Intel Xeon).", "r²SCAN+rVV10 relaxation of the stack in our DFT code, 16 runs (183 atoms): 98 to 645 s each on 16 vCPUs (AMD EPYC, Intel Xeon)."]}